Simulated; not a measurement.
{"property": "capture of carriers at a defect's level", "host": "wurtzite GaN", "formula": "GaN", "space_group": "P6_3mc", "defect": "Mg on a site of Ga next to an interstitial F", "symbol": "Mg_Ga–F_i", "level": "(0/-1)", "series": ["Capture at the levels of Mg_Ga–F_i in wurtzite GaN", "Capture at the (0/-1) level of Mg_Ga in wurtzite GaN, alone and with a neighbouring defect", "Capture at the (0/-1) level of F_i in wurtzite GaN, alone and with a neighbouring defect"], "method": "Every value is calculated by DFT, and not measured, in our plane-wave PAW DFT code. Each is under its method's name: the screened hybrid HSE06; DD-r²SCAN, which is r²SCAN with a share of 1/ε∞ = 0.184 of unscreened exact exchange; the middle-range hybrid HISS; or plain r²SCAN, whose gap is too narrow. The cell has 156 sites, on r²SCAN's lattice, with one mean-value k-point and smooth cutoffs centred on 510 eV (HSE06 and HISS) and 570 eV (DD-r²SCAN and r²SCAN). Each charge's start came from a search of many sites, shapes and spins in r²SCAN and HSE06, on an earlier build. HSE06 relaxed those starts. To find two states that a downhill path joins, one charge's structure is then given the other charge and relaxed. Each method relaxed both states at those spins, and followed each along the line through the minima, with closed shells kept unpolarised. Lower electronic states were searched for at both minima's structures, and not at the other points. The points take a looser SCF tolerance than the default, which moved a test's energy by under 0.2 meV. Where the carrier leaves its orbital on the defect, the difference of the two curves is extended as a straight line. Levels have Kumagai and Oba's correction (Phys. Rev. B 89, 195205), and count from that method's own band edges. The ions beyond the cell are added, as a second vibration that a point charge displaces, to the relaxation energies, Huang–Rhys factors, light, barriers and cross-sections. Cross-sections follow Alkauskas, Yan and Van de Walle (Phys. Rev. B 90, 075202), on each method's anharmonic curves. All take HSE06's electron–phonon coupling with the bands within 26 meV of the edge, uncorrected for the cell's charge, and a point charge's Sommerfeld factor at HSE06's harmonic mean mass. That analysis is by our own code. There is no spin–orbit coupling, dispersion term, vibrational entropy or narrowing of the gap by vibrations.", "lab_check": {"result": "This kind missed most of the marks that were set before it was compared with measurements. Only its levels passed. The figures are HSE06's, mostly for Si, Ge and GaN, and no gate oxide or silicon nitride was checked.", "levels": "Passed in HSE06 and DD-r²SCAN, and missed in the other two. 55 of 57 were found, and missed by 0.13 eV on average (10% of the gap), and by up to 0.67. DD-r²SCAN's missed by 0.13, HISS's by 0.18 and r²SCAN's by 0.28. Differences within a host missed by 0.14 eV, which is 90% of their mean size, though those over 0.2 eV had the right sign in 93% of pairs. The only three in oxides (Ga₂O₃ and ZnO) were all about 0.4 eV too shallow (34 to 71% of their depth). HSE06's gaps of GaN and AlN are 8% too narrow, and the other hybrids' 5 to 16% too wide. Oxides' gaps may be further off.", "relaxation_energies": "Missed. 20 were too large by 0.17 eV on average (53% of the measured mean), as an offset and not a factor, and the other hybrids' were larger still. In GaN about 0.07 eV of that comes from how the measured ones are defined. Changes within a host were good to 28%, and those over 0.1 eV had the right sign in 96% of pairs. Ten phonon energies were 37% too low, largely as they leave out the ions beyond the cell.", "light": "Missed. All 16 energies were too low, by 0.45 eV on average (17%; DD-r²SCAN's missed by 12% and HISS's by 11%) and by up to 1.3 in ZnO, though changes over 0.2 eV within a host all had the right sign. Ten widths in GaN were within 11% on average, but their order was unreliable.", "cross_sections": "Missed badly. 30 of 44 got a value. The 16 that release under three times their relaxation energy were off by a median factor of 10, and by up to 10⁵. The other 14 were off by a median factor of about 6,000, and by up to 10¹⁰ or more, nearly all too low, as were all 7 at attractive centres.", "barriers": "Missed. The cross-sections' own had a value for only 11, which missed by 0.02 eV on average, or as much as their size. Of the 16 classical barriers on the curves, 8 were under 0.1 eV, and the rest were 0.12 to 2.3 eV. So a high barrier or a small cross-section here doesn't show that the real capture is slow."}, "known_error": "A random sample, of 69 levels of 25 defects, was repeated in HSE06 in a cell about twice as large, at one k-point. In gaps over 2 eV the levels moved by 0.3% of the gap on average, the relaxation energies by 1.5% of their mean and the barriers by 5% of theirs. In narrower gaps those were 1.3%, 7% and 27%, the last mostly in a few cases. Cross-sections typically moved under twofold, but at worst by over 10⁵ (in Ge). By the later, fuller set of those repeats, about one in nine distances between the minima, and one in seven Huang–Rhys factors, moved by 10% or more. Searching 26 crossings in all coordinates changed their barriers by about 20% of their mean, and lowered 5 by over 0.1 eV. In a small cell, VASP's HSE06 repeated 172 sums of the two relaxation energies to 0.3% of their mean in the wider gaps, and to 0.5% in the narrower. In one more it ended in another electronic state, and was 55% higher. A barrier that rests on an extended curve is rough. Searching 61 defects again, with three times the random moves, found a lower state at 7 of their 183 stable charges (4%).", "definitions": "Q is the mass-weighted distance along the straight line from the higher charge's minimum (x = 0) to the lower's (x = 1). A charge's relaxation energy is its energy at the other's structure above its own minimum. Its phonon energy is from the cell's curvature along Q about that minimum, and its Huang–Rhys factor counts the phonons in its relaxation. A barrier on the curves is the least classical energy at which the two states meet, with the carrier at its band's edge. Tunnelling or a crossing off the line can make a real activation energy far lower, and a repulsive centre's field adds to it. Marcus's is (released − λ)²/4λ, for the mean relaxation energy λ, where the two are within twofold. A capture is inverted if it releases more than the final charge's relaxation energy. Light's energies are vertical ones, between the level and that band's edge. They're given where they lie in the gap and both charges keep the carrier on the defect, and don't show that it glows. A width is at half height, for a Gaussian. It takes one vibration along the line for all those in the cell, and so is narrower than they would give wherever soft and stiff ones both take part. A cross-section is for direct capture by many phonons alone, into one final structure, and is the coefficient over √(3kT/m), with the density-of-states mass. It leaves out capture through excited or hydrogen-like states, other vibrations, Auger capture and light, so a real one can be far larger. The carrier is taken to be in its band, though many oxides trap holes by themselves. A host's atom between the sites, with an empty site beside it, has sometimes just swung aside by about 1 Å, with its bonds whole. A small v is a vacancy.", "notes_with_values_in_HSE06_unless_they_name_another_method": ["Some of these results are doubtful; see the notes after them."], "band_gap_eV": {"HSE06": 3.21, "DD-r²SCAN": 3.69, "HISS": 4.06, "r²SCAN": 2.36}, "level_above_valence_band_eV": {"HSE06": 1.28, "DD-r²SCAN": 1.25, "HISS": 1.57, "r²SCAN": 0.51}, "distance_between_the_minima_u½Å": {"HSE06": 6.26, "DD-r²SCAN": 6.29, "HISS": 6.24, "r²SCAN": 6.36}, "longest_move_of_an_atom_Å": {"HSE06": 1.24, "DD-r²SCAN": 1.26, "HISS": 1.26, "r²SCAN": 1.26}, "part_of_each_relaxation_energy_from_ions_beyond_the_cell_eV": 0.14, "states": [{"charge": 0, "net_spin_μB": 0, "structure_in_HSE06": "One Mg lies 0.78 Å from a 4-fold site of Ga, with 1 F at 1.86 Å, 4 N at 1.99 to 2.38 Å and 3 Ga at 2.70 to 2.73 Å. One F lies 0.98 Å from a 4-fold site of N, with 1 N at 1.45 Å and 1 Mg at 1.86 Å. Those two atoms are 1.86 Å apart.", "relaxation_is_a_rough_one_from_an_extended_curve_in": "HSE06 and DD-r²SCAN", "relaxation_energy_eV": {"HSE06": 1.87, "DD-r²SCAN": 1.8, "HISS": 2.33, "r²SCAN": 0.98}, "phonon_energy_meV": {"HSE06": 26, "DD-r²SCAN": 26, "HISS": 28, "r²SCAN": 24}, "Huang_Rhys_factor": {"HSE06": 67.0, "DD-r²SCAN": 65.0, "HISS": 80.0, "r²SCAN": 36.0}}, {"charge": -1, "net_spin_μB": 1, "structure_in_HSE06": "One Mg lies 0.40 Å from a 4-fold site of Ga, with 1 F at 1.84 Å and 3 N at 2.01 to 2.04 Å. One F lies between the sites, with 1 Mg at 1.84 Å, 6 N at 2.18 to 2.75 Å and 4 Ga at 2.23 to 2.44 Å. Those two atoms are 1.84 Å apart.", "relaxation_is_a_rough_one_from_an_extended_curve_in": "HSE06, DD-r²SCAN, HISS and r²SCAN", "relaxation_energy_eV": {"HSE06": 4.01, "DD-r²SCAN": 4.24, "HISS": 4.67, "r²SCAN": 3.77}, "phonon_energy_meV": {"HSE06": 36, "DD-r²SCAN": 37, "HISS": 37, "r²SCAN": 36}, "Huang_Rhys_factor": {"HSE06": 110.0, "DD-r²SCAN": 110.0, "HISS": 120.0, "r²SCAN": 100.0}}], "electron_capture": {"reaction": "Mg_Ga–F_i(0) + e⁻ → Mg_Ga–F_i(-1)", "centre": "neutral", "energy_released_eV": {"HSE06": 1.94, "DD-r²SCAN": 2.44, "HISS": 2.48, "r²SCAN": 1.85}, "no_cross_section": "No usable electron–phonon coupling was obtained."}, "hole_capture": {"reaction": "Mg_Ga–F_i(-1) + h⁺ → Mg_Ga–F_i(0)", "centre": "attractive", "energy_released_eV": {"HSE06": 1.28, "DD-r²SCAN": 1.25, "HISS": 1.57, "r²SCAN": 0.51}, "no_cross_section": "No usable electron–phonon coupling was obtained."}, "agreement_between_methods": {"the_level_lies": {"in the gap's lower half": "HSE06, DD-r²SCAN, HISS and r²SCAN"}, "the_lower_barrier_on_the_curves_is": {"the hole's": "HSE06 and HISS", "neither, within 0.05 eV or both too high": "DD-r²SCAN", "the electron's": "r²SCAN"}, "the_electron's_capture_is": {"not inverted": "HSE06, DD-r²SCAN, HISS and r²SCAN"}, "the_hole's_capture_is": {"not inverted": "HSE06, DD-r²SCAN, HISS and r²SCAN"}, "range_of_λ_among_the_hybrids_as_percent_of_its_mean": 18}, "atoms_in_HSE06": {"orbital_that_takes_the_carrier": "By Löwdin's projections at x = 0.5 and one k-point, which can make like atoms differ, it has 60% on N1 (mostly p), 20% on F1 (mostly p) and 6% on N6 (mostly p), and 3% on the half of the atoms that is furthest from the defect.", "bonds_and_near_distances_that_change_most_Å_from_0_to_-1": ["Ga5–F1 3.345 → 2.232", "Ga4–F1 3.037 → 2.233", "N1–F1 1.450 → 2.177", "N5–Mg1 2.377 → 2.828", "Ga3–Mg1 2.704 → 2.943", "Ga2–Mg1 2.703 → 2.935"], "columns": "atom | place at x = 0, in Å from the defect's middle | move to x = 1, in Å | moments at x = 0 and 1, in μB | Bader charges likewise", "nearest_atoms": ["Mg1 | -0.17 0.08 -0.91 | 0.06 0.03 0.40 | 0.00 0.01 | 1.70 1.70", "F1 | 0.17 -0.08 0.91 | 0.88 0.86 -0.15 | 0.00 0.08 | -0.56 -0.87", "N1 | -0.17 0.08 2.31 | -0.07 -0.04 0.04 | 0.00 0.70 | -0.82 -1.25", "N2 | -1.89 -0.91 -0.88 | 0.07 0.03 0.08 | 0.00 0.01 | -1.81 -1.82", "N3 | -0.17 2.08 -0.88 | -0.05 0.04 -0.04 | 0.00 0.00 | -1.81 -1.80", "N4 | 1.59 -0.93 -0.93 | -0.02 -0.06 0.01 | 0.00 0.00 | -1.78 -1.80", "Ga1 | 1.55 -0.91 2.63 | -0.07 0.06 -0.11 | 0.00 0.01 | 1.71 1.72", "N5 | -0.17 0.09 -3.29 | 0.01 0.00 -0.05 | 0.00 0.00 | -1.75 -1.71", "Ga2 | -1.85 -0.89 -2.79 | 0.07 0.04 0.06 | 0.00 0.00 | 1.66 1.67", "Ga3 | -0.17 2.03 -2.79 | -0.01 -0.04 0.00 | 0.00 0.00 | 1.66 1.68", "Ga4 | 3.01 0.06 -0.15 | -0.04 0.00 0.04 | 0.00 0.00 | 1.70 1.74", "Ga5 | 1.41 2.84 -0.15 | -0.02 -0.03 0.03 | 0.00 0.00 | 1.70 1.74", "N6 | -1.77 -0.84 4.48 | -0.02 -0.01 -0.01 | 0.00 0.07 | -1.69 -1.67"]}, "curves_in_HSE06": {"columns": "x | Q in u½Å | the cell's energy in eV above its own minimum, of Mg_Ga–F_i(0) | of Mg_Ga–F_i(-1). Brackets mark a point that the curve leaves out, as one charge's electrons are changing their state there or before it, and a dash one that wasn't obtained.", "points": ["-0.88 | -5.48 | 2.685 | (4.935)", "-0.68 | -4.26 | 1.413 | (4.155)", "-0.44 | -2.75 | 0.537 | (3.291)", "-0.20 | -1.24 | 0.118 | (2.878)", "0.00 | 0.00 | 0.000 | (2.764)", "0.10 | 0.63 | 0.035 | (2.800)", "0.20 | 1.25 | 0.143 | 2.777", "0.30 | 1.88 | 0.314 | 2.242", "0.40 | 2.50 | 0.531 | 1.715", "0.50 | 3.13 | 0.769 | 1.234", "0.60 | 3.75 | 1.004 | 0.818", "0.70 | 4.38 | 1.218 | 0.478", "0.80 | 5.00 | 1.400 | 0.221", "0.90 | 5.63 | 1.543 | 0.057", "1.00 | 6.26 | (1.662) | 0.000", "1.16 | 7.24 | (1.897) | 0.159", "1.30 | 8.15 | (2.307) | 0.626", "1.44 | 9.01 | (3.008) | 1.433", "1.57 | 9.85 | (4.088) | 2.638"]}, "host_crystal": {"primitive_cell_Å": ["3.1839 0.0000 0.0000", "-1.5920 2.7574 0.0000", "0.0000 0.0000 5.1846"], "supercell_matrix": [[3, -1, 1], [-2, -3, 2], [1, -2, -2]], "nearest_image_Å": 12.6, "means_over_directions_in_r²SCAN": {"optical_permittivity": 5.43, "static_permittivity": 9.95, "mean_longitudinal_optical_phonon_meV": 91}, "masses_of_one_band_and_valley_in_HSE06": {"electron": {"density_of_states": 0.2, "harmonic_mean": 0.2}, "hole": {"density_of_states": 1.4, "harmonic_mean": 0.51}}}, "notes_on_the_results": {"notes_with_values_in_HSE06_unless_they_name_another_method": ["At the other charge's structure Mg_Ga–F_i(0) has a lower electronic state than the one whose values are given: by 0.82 eV in HISS (net spin 2 μB) and 0.43 eV in r²SCAN (net spin 2 μB).", "When the lowest Mg_Ga–F_i(0) was given an electron, a carrier stayed spread over the cell as it relaxed.", "In HSE06, DD-r²SCAN, HISS and r²SCAN an atom moves by over 0.6 Å, so one straight vibration describes the change only roughly.", "In r²SCAN the relaxation energy of Mg_Ga–F_i(0) is from a calculated point that the curves leave out, where the carrier has partly spread. The extended curve passes above it, at 1.21 eV, since the spreading lowers that point and the extension can overshoot."]}, "run_times": ["HSE06 relaxation and search for lower electronic states in our DFT code, 4 runs (157 atoms): 21 to 39 s each on one H100.", "HSE06 in our DFT code: both charges' relaxations, the points of both curves, and the searches for lower electronic states (157 atoms): 264 s on one H100.", "HSE06 relaxation of the perfect supercell, and band edges in the primitive cell, in our DFT code (156 atoms): 16 s on one H200.", "DD-r²SCAN in our DFT code: both charges' relaxations, the points of both curves, and the searches for lower electronic states (157 atoms): 328 s on one H100.", "DD-r²SCAN relaxation of the perfect supercell, and band edges in the primitive cell, in our DFT code (156 atoms): 23 s on one H200.", "HISS in our DFT code: both charges' relaxations, the points of both curves, and the searches for lower electronic states (157 atoms): 352 s on one H100.", "HISS relaxation of the perfect supercell, and band edges in the primitive cell, in our DFT code (156 atoms): 27 s on one H200.", "r²SCAN in our DFT code: both charges' relaxations, the points of both curves, and the searches for lower electronic states (157 atoms): 1,202 s on 32 vCPUs (Intel Xeon 6975P-C).", "r²SCAN relaxation of the perfect supercell, and band edges in the primitive cell, in our DFT code (156 atoms): 24 s on 32 vCPUs (AMD EPYC)."]}